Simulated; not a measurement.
{"formula": "RuO2", "space_group": "P4_2/mnm", "property": "a first look at the phonon spectrum and its stability", "method": {"name": "harmonic phonons in a learned potential, starting from the crystal as relaxed in r²SCAN", "program": "the learned potential PET-OMat", "settings": {"potential": "PET-OMat"}, "run_in": "PET-OMat", "by_quantity": ["standard entropy: PET-OMat, harmonic, on a structure that the potential relaxed and DFT didn't, at 298 K", "heat capacity: PET-OMat, harmonic, at constant volume, on a structure that the potential relaxed and DFT didn't, at 298 K", "highest phonon at Γ without LO–TO splitting: PET-OMat, harmonic, on a structure that the potential relaxed and DFT didn't"], "in_general": "The potential, and not DFT, relaxes the crystal. Force constants come from moving each atom in a supercell. A potential has no electric fields or spins, so the LO–TO splitting is missing. In PET-MAD, 14 of 217 non-magnetic crystals known at room temperature have imaginary modes, and nine in ten of the stable ones' entropies lie within 8% of measured ones (CRC Handbook; Robie and Hemingway, 1995). The potential gives the forces, and no DFT is run. Our own scripts relax the crystal, and find the force constants and frequencies at the calculated wavevectors. phonopy interpolates, and the scripts sum over its modes.", "caveats": ["The ground state's runs didn't search the filling of the open d or f shell, so a state of lower energy, perhaps with a gap, may have been missed."]}, "notes": ["Dispersion: every mode's frequency in cm⁻¹ along three lines from Γ, in the reciprocal axes of the conventional cell, up to the wave that doubles the primitive cell. A point with * is interpolated."], "structure": {"cell": {"a": 4.497, "c": 3.11}, "sites": [["Ru", "2a", 0, 0, 0], ["O", "4f", 0.3045, 0.3045, 0]], "relaxed_in": "r²SCAN", "starting_structure": "a measured one from the Crystallography Open Database"}, "values": {"has_no_imaginary_phonon_by_a_learned_potential": true, "lowest_optical_phonon_at_Γ_(negative_if_imaginary)_by_a_learned_potential_in_cm⁻¹": 192, "highest_phonon_at_Γ_without_the_LO_shift_by_a_learned_potential_in_cm⁻¹": 668, "lowest_phonon_among_the_waves_that_double_the_cell_(negative_if_imaginary)_by_a_learned_potential_in_cm⁻¹": 101, "most_imaginary_phonon_(negative_or_0_if_there_is_none)_by_a_learned_potential_in_cm⁻¹": 0, "top_of_the_phonon_spectrum_by_a_learned_potential_in_cm⁻¹": 668, "mean_phonon_frequency_by_a_learned_potential_in_cm⁻¹": 408, "ratio_of_the_lowest_phonon_gap's_upper_edge_to_its_lower_(1_if_there_is_no_gap)_by_a_learned_potential": 1, "zero-point_energy_by_a_learned_potential_in_meV_per_atom": 75.9, "vibrational_entropy_at_298_K_by_a_learned_potential_in_J/(K·mol_of_atoms)": 14.9, "harmonic_heat_capacity_at_298_K_by_a_learned_potential_in_J/(K·mol_of_atoms)": 17.9}, "notes_on_the_results": {"notes": ["Harmonic phonons in the learned potential PET-OMat, which learned PBE, from moving each atom in a supercell at least 10 Å across. The potential itself relaxed the crystal, to 10.62 Å³ per atom, and every value here is for that structure, which DFT didn't relax. PET-OMat takes no spins as input, and learned mostly from parallel ones.", "Stability: no mode is imaginary at the wavevectors that were calculated, and the interpolation finds none between them, though it can miss a weak instability to a uniform strain.", "At Γ the optical modes are at 192, 229, 292 (×2), 425, 441 (×2), 493 (×2), 529, 603, 613, 635 (×2) and 668 cm⁻¹. No mode elsewhere is higher.", "On the zone's boundary, where a wave doubles the cell, the lowest mode at each point is 101 cm⁻¹ at M, 141 cm⁻¹ at X, 181 cm⁻¹ at R, 203 cm⁻¹ at A and 207 cm⁻¹ at Z. The softest has 87% of its kinetic energy on Ru and 13% on O, and moves the atoms mostly perpendicular to c. Ru moves furthest.", "The spectrum has no gap wider than 6 cm⁻¹.", "The mean frequency is 408 cm⁻¹. By element it is 246 for Ru and 489 for O. At 298 K the root-mean-square displacement along one axis, averaged over all directions, is 0.049 Å for Ru and 0.064 Å for O.", "The zero-point energy is 75.9 meV per atom, and the vibrational free energy, with it, is 58 meV per atom at 298 K, −13 at 600 K and −162 at 1000 K. At 298 K the entropy is 14.9 and the heat capacity at constant volume 17.9 J/(K·mol of atoms), which is 72% of 3R. These leave out anharmonicity, thermal expansion and any part of the electrons or spins.", "Along (ζ, 0, 0), ζ = 0: 0 (×3), 192, 229, 292 (×2), 425, 441 (×2), 493 (×2), 529, 603, 613, 635 (×2), 668; ζ = 1/8*: 37, 52, 59, 190, 232, 288, 294, 422, 438, 440, 492 (×2), 531, 599, 613, 634, 636, 666; ζ = 1/4*: 73, 101, 116, 181, 230, 274, 304, 410, 433, 436, 489, 489, 536, 587, 613, 629, 640, 662; ζ = 3/8*: 109, 145, 165, 167, 215, 250, 328, 387, 431, 432, 487, 488, 544, 572, 612, 622, 646, 657; ζ = 1/2: 141 (×2), 180 (×2), 218 (×2), 358 (×2), 430 (×2), 487 (×2), 557 (×2), 615 (×2), 652 (×2).", "Along (ζ, ζ, 0), ζ = 0: as above; ζ = 1/8*: 36, 51, 103, 187, 235, 274, 301, 416, 434, 444, 491, 491, 532, 595, 613, 633, 636, 664; ζ = 1/4*: 68, 99, 173, 188, 225, 248, 313, 376, 445, 455, 489, 490, 542, 579, 612, 629, 640, 655; ζ = 3/8*: 91, 134, 147, 155, 252, 264, 312, 330, 469, 472, 492, 493, 555, 566, 617, 626, 640, 646; ζ = 1/2: 101 (×2), 146 (×2), 272 (×2), 308 (×2), 481 (×2), 495 (×2), 562 (×2), 624 (×2), 639 (×2).", "Along (0, 0, ζ), ζ = 0: as above; ζ = 1/8*: 54 (×2), 119, 220, 253, 287 (×2), 427, 429 (×2), 494 (×2), 529, 596, 610, 626 (×2), 662; ζ = 1/4*: 111 (×2), 219, 273 (×2), 273, 307, 401 (×2), 431, 495 (×2), 529, 578, 602, 606 (×2), 643; ζ = 3/8*: 166 (×2), 247 (×2), 289, 314, 365, 374 (×2), 428, 495 (×2), 531, 556, 588 (×2), 594, 617; ζ = 1/2: 207 (×2), 215 (×2), 321 (×2), 363 (×2), 407 (×2), 497 (×2), 539 (×2), 581 (×2), 597 (×2)."]}, "run_times": {"this_calculation": ["The learned potential PET-OMat, relaxation, and finite-displacement phonons in a supercell (96 atoms, 36 displacements): 20 s on 4 vCPUs (AMD EPYC).", "phonopy, phonon spectrum and thermal properties from given force constants (6 atoms): 2 s on 4 vCPUs (AMD EPYC).", "phonopy, phonon dispersion from given force constants (6 atoms): 2 s on 4 vCPUs (AMD EPYC).", "Together these used 96 vCPU-seconds."]}}